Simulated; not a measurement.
{"series": "β-Hydride elimination from NMe2 in MCp(NMe2)3, in the gas", "what_changes": "the central atom, M", "about": "These values are gathered from the members' own records, and the series may have further members that aren't given here. A pair of members is compared in the methods that have both. The methods disagree on it if two put it in opposite orders, each by more than any stated margin, and it's otherwise too close to tell if one is within that margin. Signs are counted likewise. A percentage is null where the mean size is within the margin. Agreement between methods doesn't show that they're right.", "quantities": [{"quantity": "the reaction's enthalpy at 298 K, in kJ/mol", "methods_and_checks": ["Single points, in Gaussian bases, on PBE0-D3(BJ) structures, with shared vibrational and spin–orbit terms. CCSD(T) is in a triple-zeta basis, with MP2's correction to quadruple zeta. A member may never have been made. The check that follows covers only the members that are marked as within it. On 16 measured enthalpies of reductive elimination (of H2, CH4, SiH4 or a halogen, mostly from groups 13 and 14), ωB97M-V is off by a mean of 11 kJ/mol (3.7%), and passes the marks that were set beforehand."], "members": [{"member": "TiCp(NMe2)3", "ωB97M-V": 162.0, "PBE0-D3(BJ)": 177.9, "r²SCAN-D4": 178.5, "ωB97M(2)": 173.7, "CCSD(T)": 171.7}, {"member": "ZrCp(NMe2)3", "ωB97M-V": 176.2, "PBE0-D3(BJ)": 188.0, "r²SCAN-D4": 183.7, "ωB97M(2)": 179.6, "CCSD(T)": 177.3}, {"member": "HfCp(NMe2)3", "ωB97M-V": 178.1, "PBE0-D3(BJ)": 188.3, "r²SCAN-D4": 184.4, "ωB97M(2)": 182.2, "CCSD(T)": 181.6}], "agreement": {"margin": 4.0, "all methods": {"on_each_member's_sign": {"agree": 3, "disagree": 0}, "on_each_pair's_order": {"agree": 2, "disagree": 0, "too_close_to_tell": 1}}, "PBE0-D3(BJ) against ωB97M-V": {"on_each_member's_sign": {"agree": 3, "disagree": 0}, "on_each_pair's_order": {"agree": 2, "disagree": 0, "too_close_to_tell": 1}, "mean_difference": 12.6, "mean_absolute_difference_as_percent_of_the_mean_size": 7.3, "mean_absolute_difference_in_changes_between_members_as_percent_of_their_mean_size": 35.4}, "r²SCAN-D4 against ωB97M-V": {"on_each_member's_sign": {"agree": 3, "disagree": 0}, "on_each_pair's_order": {"agree": 2, "disagree": 0, "too_close_to_tell": 1}, "mean_difference": 10.1, "mean_absolute_difference_as_percent_of_the_mean_size": 5.9, "mean_absolute_difference_in_changes_between_members_as_percent_of_their_mean_size": 63.4}, "ωB97M(2) against ωB97M-V": {"on_each_member's_sign": {"agree": 3, "disagree": 0}, "on_each_pair's_order": {"agree": 2, "disagree": 0, "too_close_to_tell": 1}, "mean_difference": 6.4, "mean_absolute_difference_as_percent_of_the_mean_size": 3.7, "mean_absolute_difference_in_changes_between_members_as_percent_of_their_mean_size": 51.6}, "CCSD(T) against ωB97M-V": {"on_each_member's_sign": {"agree": 3, "disagree": 0}, "on_each_pair's_order": {"agree": 2, "disagree": 0, "too_close_to_tell": 1}, "mean_difference": 4.77, "mean_absolute_difference_as_percent_of_the_mean_size": 2.8, "mean_absolute_difference_in_changes_between_members_as_percent_of_their_mean_size": 53.4}}}, {"quantity": "the saddle point's enthalpy over the separate reactants at 298 K, in kJ/mol", "methods_and_checks": ["Single points, in Gaussian bases, on PBE0-D3(BJ) structures, with shared vibrational and spin–orbit terms. CCSD(T) is in a triple-zeta basis, with MP2's correction to quadruple zeta. A member may never have been made. The check that follows covers only the members that are marked as within it. A check on 9 measured activation energies (of β-hydride elimination from alkyls of B, Al and Ga, and of the decay of SiH4, Si2H6 and GeH4) missed its marks, as only 5 gave a saddle in PBE0. With ωB97M-V added for such saddles, 9 of the same cases give one, and ωB97M-V is off by a mean of 10 kJ/mol (6.3%), and most on Si2H6, whose saddle lies under its products. Its changes between like molecules are 83% off, and too few are clear for a verdict."], "members": [{"member": "TiCp(NMe2)3", "ωB97M-V": 206.8, "PBE0-D3(BJ)": 210.7, "r²SCAN-D4": 205.4, "ωB97M(2)": 210.4, "CCSD(T)": 208.4}, {"member": "ZrCp(NMe2)3", "ωB97M-V": 181.8, "PBE0-D3(BJ)": 193.6, "r²SCAN-D4": 184.5, "ωB97M(2)": 184.4, "CCSD(T)": 181.4}, {"member": "HfCp(NMe2)3", "ωB97M-V": 184.9, "PBE0-D3(BJ)": 196.6, "r²SCAN-D4": 189.6, "ωB97M(2)": 186.8, "CCSD(T)": 188.1}], "agreement": {"margin": 4.0, "all methods": {"on_each_member's_sign": {"agree": 3, "disagree": 0}, "on_each_pair's_order": {"agree": 2, "disagree": 0, "too_close_to_tell": 1}}, "PBE0-D3(BJ) against ωB97M-V": {"on_each_member's_sign": {"agree": 3, "disagree": 0}, "on_each_pair's_order": {"agree": 2, "disagree": 0, "too_close_to_tell": 1}, "mean_difference": 9.13, "mean_absolute_difference_as_percent_of_the_mean_size": 4.8, "mean_absolute_difference_in_changes_between_members_as_percent_of_their_mean_size": 31.6}, "r²SCAN-D4 against ωB97M-V": {"on_each_member's_sign": {"agree": 3, "disagree": 0}, "on_each_pair's_order": {"agree": 2, "disagree": 0, "too_close_to_tell": 1}, "mean_difference": 2.0, "mean_absolute_difference_as_percent_of_the_mean_size": 1.5, "mean_absolute_difference_in_changes_between_members_as_percent_of_their_mean_size": 24.4}, "ωB97M(2) against ωB97M-V": {"on_each_member's_sign": {"agree": 3, "disagree": 0}, "on_each_pair's_order": {"agree": 2, "disagree": 0, "too_close_to_tell": 1}, "mean_difference": 2.7, "mean_absolute_difference_as_percent_of_the_mean_size": 1.4, "mean_absolute_difference_in_changes_between_members_as_percent_of_their_mean_size": 6.8}, "CCSD(T) against ωB97M-V": {"on_each_member's_sign": {"agree": 3, "disagree": 0}, "on_each_pair's_order": {"agree": 2, "disagree": 0, "too_close_to_tell": 1}, "mean_difference": 1.47, "mean_absolute_difference_as_percent_of_the_mean_size": 0.9, "mean_absolute_difference_in_changes_between_members_as_percent_of_their_mean_size": 14.4}}}]}